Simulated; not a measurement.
{"formula": "Rh3CuGa4", "space_group": "I4/mmm", "property": "Bader charges", "method": {"name": "r²SCAN, with Bader's analysis of the density", "program": "our DFT code", "known_error": "In our tests on over 100 crystals, our DFT code's and VASP's mean charges of an element differed by 0.01 e in the median, and by about 0.3 e at most, in perchlorates, where our DFT code's match a calculation with all the electrons."}, "notes": ["Sites are numbered by element in the order of the structure's list, and are given only where an element's atoms differ by 0.05 e or more.", "A Bader charge is not an oxidation state: in a salt it's usually smaller, and in an alloy it also counts how the atoms share the space.", "Our own script averages the atoms' charges, and gives any maximum of the density on a bond between two like atoms of a non-metal or metalloid to those atoms.", "Electrons between the atoms, as in an electride, count as an atom's unless the density has a maximum there."], "values": {"mean_charges_e": {"Rh": -0.69, "Cu": -0.05, "Ga": 0.53}, "charges_of_unlike_sites_e": {"Rh1": -0.74, "Rh2": -0.67}, "mean_basin_volumes_Å3": {"Rh": 16.5, "Cu": 12.4, "Ga": 11.7}}, "structure": {"cell": {"a": 4.039, "c": 13.338}, "sites": [["Rh", "2a", 0, 0, 0], ["Rh", "4e", 0, 0, 0.2392], ["Cu", "2b", 0, 0, 0.5], ["Ga", "8g", 0, 0.5, 0.1264]], "relaxed_in": "r²SCAN", "starting_structure": "a calculated one from the Alexandria database"}, "ground_state": {"method": "r²SCAN", "program": "our DFT code", "energy_above_hull_meV_per_atom": 63, "magnetic_order": "none"}, "run_times": {"this_property": ["Our DFT code, r²SCAN single point with Bader charges (8 atoms, 800 k-points): 36 s on 4 vCPUs (Intel Xeon)."]}}